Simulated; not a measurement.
{"formula": "Sr2Pt3Ga4Sn", "space_group": "P-4m2", "property": "electric field gradients and quadrupole couplings", "method": {"name": "r²SCAN", "program": "dft", "known_error": "These runs use's own PAW data, which differ from the ground state's."}, "notes": ["The gradients are for atoms at rest. Vzz is the tensor's principal value of largest size. A coupling is the size of eQVzz/h, for the isotope's tabulated quadrupole moment Q (Stone, IAEA, INDC(NDS)-0833, 2021). A site's number counts its element's sites in the structure's order.", "Spin–orbit coupling is left out, which can move the gradients at and beside Pt and Sn. In our tests it moved some heavy elements' by next to nothing, and Bi's in Bi₂Se₃ by over half."], "caution": "Some of these results are doubtful; see the notes after them.", "structure": {"cell": {"a": 4.37, "c": 10.832}, "sites": [["Sr", "2g", 0, 0.5, 0.2581], ["Pt", "1a", 0, 0, 0], ["Pt", "2g", 0, 0.5, 0.6209], ["Ga", "1c", 0.5, 0.5, 0.5], ["Ga", "1d", 0, 0, 0.5], ["Ga", "2g", 0, 0.5, 0.8521], ["Sn", "1b", 0.5, 0.5, 0]], "relaxed_in": "r²SCAN", "starting_structure": "a calculated one from the Alexandria database"}, "values": {"sites": {"Sr": {"Vzz_1e21_V_per_m2": 2.84, "asymmetry": 0.55, "isotope": "87Sr", "quadrupole_coupling_size_MHz": 21.0, "highest_NQR_line_MHz": 3.4}, "Pt1": {"Vzz_1e21_V_per_m2": -3.2, "asymmetry": 0.0, "Vzz_axis": "along c"}, "Pt2": {"Vzz_1e21_V_per_m2": -9.43, "asymmetry": 0.28, "Vzz_axis": "along c (towards a neighbouring Ga)"}, "Ga1": {"Vzz_1e21_V_per_m2": -0.96, "asymmetry": 0.0, "isotope": "69Ga", "quadrupole_coupling_size_MHz": 3.95, "highest_NQR_line_MHz": 1.98}, "Ga2": {"Vzz_1e21_V_per_m2": -0.85, "asymmetry": 0.0, "isotope": "69Ga", "quadrupole_coupling_size_MHz": 3.53, "highest_NQR_line_MHz": 1.77}, "Ga3": {"Vzz_1e21_V_per_m2": -3.97, "asymmetry": 0.58, "isotope": "69Ga", "quadrupole_coupling_size_MHz": 16.4, "highest_NQR_line_MHz": 8.66}, "Sn": {"Vzz_1e21_V_per_m2": -15.3, "asymmetry": 0.0}}}, "ground_state": {"method": "r²SCAN", "program": "dft", "energy_above_hull_meV_per_atom": 38, "magnetic_order": "none"}, "notes_on_the_results": {"notes": ["By Löwdin's projections in the DFT code, Pt1's d orbitals hold 9.09 electrons, and dxy + dx²−y² − (dxz + dyz)/2 − dz² is +0.04, with z along the axis of Vzz; Pt2's d orbitals hold 9.03 electrons, and dxy + dx²−y² − (dxz + dyz)/2 − dz² is +0.01, with z along the axis of Vzz. These counts move charge from anions to cations, so they compare only between sites with like neighbours, and to about 0.03 electron. A positive imbalance makes Vzz more positive, but uneven p orbitals, which aren't counted, often outweigh it.", "The gradient at Pt1 and Pt2 is what is left of large parts that cancel.", "At Sr, Ga1, Ga2, Ga3 and Sn, a coarser mesh of k-points may change the gradient by up to a quarter, or by 0.04 × 10²¹ V/m² where it is small.", "We haven't compared a gradient at Pt1 and Pt2 with measurement, so the known error doesn't cover it."]}, "run_times": {"this_property": ["r²SCAN single point with electric field gradients (10 atoms, 1,960 k-points): 2.0 min on 4 vCPUs (Intel Xeon).", "r²SCAN single point with electric field gradients on a coarser k-mesh as a check (10 atoms, 968 k-points): 1.7 min on 4 vCPUs (Intel Xeon).", "r²SCAN single point (10 atoms, 432 k-points): 41 s on 4 vCPUs (AMD EPYC).", "Together these used 17 vCPU-minutes."]}}